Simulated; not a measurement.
{"formula": "TaW8Mo3", "space_group": "C2/m", "property": "plasma frequency and Fermi velocity", "method": {"name": "r²SCAN", "program": "The DFT code and BoltzTraP2 26.3.1", "known_error": "In our tests on 28 metals, its plasma frequencies missed the measured ones by 13% in the median and were mostly too high, most of all in the magnets Fe and FeSn, at 1.7 and 2.6 times the measured."}, "notes": ["BoltzTraP2 interpolated the bands from 6677 irreducible k-points. The sums over the Fermi surface are at 300 K, without spin–orbit coupling. The plasma frequency is Drude's, unscreened. All electrons are taken to have one mean free path λ, which isn't calculated. Correlations that make electrons heavier are left out."], "structure": {"cell": {"a": 9.526, "b": 4.487, "c": 9.526, "beta": 109.47}, "sites": [["Ta", "2a", 0, 0, 0], ["W", "4i", 0.0829, 0, 0.7476], ["W", "4i", 0.1667, 0, 0.5009], ["W", "4i", 0.2513, 0, 0.2525], ["W", "4i", 0.3313, 0, 0.0002], ["Mo", "2d", 0, 0.5, 0.5], ["Mo", "4i", 0.4163, 0, 0.7489]], "relaxed_in": "r²SCAN", "starting_structure": "a calculated one from the Alexandria database"}, "values": {"plasma_frequency_eV": 6.57, "rms_fermi_velocity_1e5_m_per_s": 8.3, "resistivity_times_mean_free_path_1e-16_ohm_m2": 9.99, "lowest_plasma_frequency_eV": 6.47, "highest_plasma_frequency_eV": 6.72, "resistivity_times_mean_free_path_along_best_axis_1e-16_ohm_m2": 9.43, "resistivity_times_mean_free_path_along_worst_axis_1e-16_ohm_m2": 10.3}, "ground_state": {"method": "r²SCAN", "program": "dft", "energy_above_hull_meV_per_atom": 21, "magnetic_order": "none"}, "notes_on_the_results": {"notes": ["The plasma frequency is 6.72 eV normal to the bc plane, 6.54 along c and 6.47 along b, with a root mean square of 6.57. On their own k-mesh, these sums have 0.38 states per eV and atom at the Fermi level.", "The resistivity times λ is 9.43 × 10⁻¹⁶ Ω m² at 3° from a and 10.3 across that direction, with a harmonic mean of 9.99."]}, "run_times": {"this_property": ["r²SCAN single point with band energies, 15 runs (12 atoms, 240 k-points): from 15 s (bands at 128 k-points) to 57 s (bands at 1,093 k-points) on 16 vCPUs, summing to 8.3 min.", "BoltzTraP2, band interpolation and Boltzmann transport, 4 runs (12 atoms, 8 bands): from 13 s (128 irreducible k-points) to 48 s (2,186 irreducible k-points) on 4 vCPUs (AMD EPYC), summing to 96 s.", "BoltzTraP2, band interpolation and Boltzmann transport (12 atoms, 8 bands, 6,677 irreducible k-points): 3.1 min on 32 vCPUs (AMD EPYC).", "Together these used 4.0 vCPU-hours."]}}